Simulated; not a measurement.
{"formula": "BiSCl", "space_group": "Pnma", "property": "relaxed structure and ground state", "method": {"name": "LAK", "program": "VASP 6.6.1", "in_general": "The crystal is relaxed with density functional theory in VASP, a plane-wave PAW code, using LAK, a meta-GGA functional, with spin. DFT starts from a learned potential's guess (PET-MAD or PET-OMat) where that lies near the starting structure, and from the starting structure too where the guess goes far. A few collinear magnetic orders are tried wherever a moment survives, and the relaxation keeps the starting symmetry unless such an order lowers it. All this is at 0 K, for perfectly ordered crystals, without zero-point energy, spin–orbit coupling, a Hubbard U or long-range dispersion forces. VASP gives the energies, forces and stresses, and our own optimiser moves the atoms and the cell, with the stress corrected for the finite cutoff.", "caveats": ["Spin–orbit coupling, which is left out, may narrow this gap. In our tests on 266 insulators with bismuth, pooled over methods from PBE and r²SCAN to hybrids and G₀W₀, it took 0.45 eV off the gap in the median, and up to 1.7."]}, "structure": {"cell": {"a": 7.857, "b": 4.082, "c": 10.468}, "sites": [["Bi", "4c", 0.1353, 0.25, 0.1293], ["S", "4c", 0.3201, 0.25, 0.4574], ["Cl", "4c", 0.0205, 0.25, 0.7011]], "relaxed_in": "LAK", "starting_structure": "a measured one from the Crystallography Open Database", "before_relaxation": {"space_group": "Pnma", "cell": {"a": 7.751, "b": 3.995, "c": 9.992}, "sites": [["Bi", "4c", 0.1397, 0.25, 0.1323], ["S", "4c", 0.3214, 0.25, 0.4514], ["Cl", "4c", 0.0194, 0.25, 0.6927]]}}, "values": {"volume_Å3_per_atom": 27.98, "density_g_per_cm3": 5.47, "formation_energy_eV_per_atom": -0.815, "band_gap_eV": 2.43, "least_direct_gap_eV": 2.52, "magnetic_order": "none"}, "measured": ["Measured at an unlisted temperature: a = 7.751 Å, b = 3.995 Å and c = 9.992 Å (Voutsas and Rentzeperis, Zeitschrift für Kristallographie 152, 109, 1980; COD 8103601). The relaxed volume is 8.5% larger. In the measured cell, the relaxed fractional coordinates put every atom within 0.09 Å of its measured place."], "notes_on_the_results": {"notes": ["Relaxed BiSCl: space group Pnma, 12 atoms in the primitive cell, 27.98 Å³ per atom, 5.47 g/cm³", "Neighbours: Bi has 3 S (1 at 2.64 and 2 at 2.74 Å) and 4 Cl (2 at 2.97 and 2 at 3.47 Å). S has 3 Bi (1 at 2.64 and 2 at 2.74 Å). Cl has 4 Bi (2 at 2.97 and 2 at 3.47 Å, the nearest two 87° apart).", "The strongest bonds, judged by their lengths, form chains, and the shortest contact between those is Bi–Cl at 3.47 Å.", "Formation energy: −0.815 eV per atom, from rhombohedral Bi (space group R-3m), orthorhombic S₈ (space group Fddd) and Cl₂ molecules.", "Magnetism: no moments survive from a start with parallel spins.", "Band gap (LAK): 2.43 eV, indirect, from a point near k = (0, 0.19, 0) to Γ. At their nearest, the two edges' k-points lie 0.29 Å⁻¹ apart. The least direct gap is 2.52 eV, at Γ. Spin–orbit coupling, which is left out, may narrow this gap. In our tests on 266 insulators with bismuth, pooled over methods from PBE and r²SCAN to hybrids and G₀W₀, it took 0.45 eV off the gap in the median, and up to 1.7. Here k is in the reciprocal axes of the conventional cell."]}, "run_times": {"this_calculation": ["VASP, LAK single point (12 atoms, 16 k-points, spin-polarised, light settings): 3.4 min on 4 vCPUs (AMD EPYC).", "The learned potential PET-OMat, finite-difference Hessian to precondition DFT's relaxation, 2 runs (12 atoms): 12 s each on 4 vCPUs (AMD EPYC).", "VASP, LAK relaxation (12 atoms, 16 k-points, 11 steps): 27 min on 4 vCPUs (AMD EPYC).", "VASP, LAK relaxation (12 atoms, 60 k-points, 3 steps): 4.8 min on 16 vCPUs (AMD EPYC).", "VASP, LAK single point with band energies (12 atoms, 36 k-points, bands at 89 k-points): 6.2 min on 16 vCPUs (AMD EPYC).", "Together these used 5.0 vCPU-hours."]}}